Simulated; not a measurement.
{"formula": "Sb2Se3", "space_group": "R-3m", "property": "barrier to an ion's migration", "of": {"ion": "Se", "charge": -2, "mechanism": "vacancy", "path": "the easiest"}, "method": {"name": "r²SCAN+rVV10 in a supercell, on paths from nudged elastic bands in the learned potential PET-MAD", "program": "The DFT code, with UPET 0.3.1 and ASE 3.30 for the paths", "known_error": "For doubly charged ions in crystals without moments we have compared only four barriers with measurements, which plain r²SCAN missed by 0.1 to 0.3 eV, three of them too low."}, "notes": ["The barrier is the least energy, above the lowest form of one isolated vacancy, at which the hops that were found join into an endless path. The energy to make the vacancy, its binding to other defects, and zero-point motion are left out.", "The potential's own figures come from structures that the learned potential PET-MAD relaxed and DFT didn't. The potential was trained on r²SCAN, and has no notion of charge.", "An element's sites are numbered in the order in which the structure lists them.", "The search follows a limited number of forms and hops, and can miss a lower path.", "Fixed settings of the search for hops, unless a run says otherwise: BFGS relaxes the defect's forms to 0.015 eV/Å or for 150 steps, whichever comes first. Each hop is first relaxed halfway along, in up to 5 of the roomiest ways past the atoms in between. Only hops that may bear on a barrier, and a few more, get a band, by one of those ways. Another way gets one only if its middle lies below that band's top, so a lower way can be missed. A band starts with 5 to 9 images between its ends, and has springs of 1 eV/Å² and the improved tangent. FIRE moves it to 0.3 eV/Å or for 25 steps, and then, with its top image climbing and looser limits for the others, to 0.04 eV/Å or for 80 steps. A band that passes a resting place is split there. A top image that hasn't settled is then moved on its own, by BFGS. A hop is given up if its ends relax to other places, if over 0.12 eV/Å is left on its top image, or if an atom jumps over 2.2 Å between images. In a larger cell BFGS relaxes each form and saddle to 0.01 eV/Å or for 110 steps, with a saddle kept from moving along its unstable mode, or along its band if none is found. It counts as lost there if its fastest atom's distance to one of its 4 nearest neighbours changes by over 0.3 Å. Any band still running 120 minutes into the search is stopped, and so is any relaxation at 180 minutes.", "Fixed settings of the denser bands in PET-MAD: up to 12 hops that still have no saddle, and may decide the easiest path or the barrier that was asked for, get such bands from two starts, and keep the lower. Those have 7 to 35 images between their ends, whatever number the run has set, and springs of 5 eV/Å². FIRE moves them whole for up to 250 steps, and only then do their top images climb, by BFGS. They are given up 220 minutes into the search, and in this potential the search's other two limits on time are 180 minutes longer than usual.", "Fixed settings of DFT's correction of a hop: it takes up to 10 quasi-Newton steps, which start from the potential's force constants and move no atom over 0.2 Å. They end once the next is predicted to change the energy by under 0.02 eV, or 0.06 after the last that is allowed, and that change is added. A saddle whose first forces reach 0.15 eV/Å (rms) is also tested by a step off it, if any step is left.", "The values leave out spin–orbit coupling.", "The remaining notes are on the crystal's structure and ground state.", "With spin–orbit coupling a gap in r²SCAN+rVV10 is usually too narrow, so it needn't be nearer the real one than the gap without."], "caution": "Some of these results are doubtful; see the notes after them.", "structure": {"cell": {"a": 4.03, "c": 28.992}, "sites": [["Sb", "6c", 0, 0, 0.3981], ["Se", "3a", 0, 0, 0], ["Se", "6c", 0, 0, 0.2153]], "relaxed_in": "r²SCAN+rVV10", "starting_structure": "a calculated one from the Open Quantum Materials Database"}, "values": {"barrier_eV": 0.52, "path_crosses_the_crystal": "in the ab plane", "hops_calculated_in_DFT": [{"between": "Se2 and Se2", "length_Å": 3.66, "saddle_above_the_lowest_form_eV": 0.52}], "energy_above_the_lowest_form_eV": {"Se1": 0.0, "Se2": 0.19}, "neighbours_of_the_moving_ion": {"at_the_limiting_saddle": "2 Sb at 2.62 Å and 4 Se at 3.41 to 3.72 Å", "nearest_other_atom_there": "Sb at 3.80 Å", "nearest_Sb_there_had_they_not_moved": "3.32 to 3.40 Å", "nearest_Sb_when_it_is_on_its_lattice_site": "3 at 2.79 Å"}, "by_the_learned_potential_alone": {"barrier_without_size_correction_eV": 0.67, "energies_along_the_limiting_hop_without_size_correction_eV": [0.1, 0.29, 0.52, 0.66, 0.67, 0.67, 0.57, 0.32, 0.12], "limiting_hop_bows_by_Å": 0.3}}, "ground_state": {"method": "r²SCAN+rVV10", "program": "dft", "energy_above_hull_meV_per_atom": 17, "magnetic_order": "none"}, "notes_on_the_results": {"notes": ["The supercell has 80 atoms and repeats every 13.4 Å, with the crystal's lattice held. The vacancy is made by removing Se²⁻, against a uniform background charge, so no polaron goes with it. The crystal's gap is too narrow to tell whether the vacancy keeps that charge, or passes some of it to the bands.", "As the potential relaxes it in this supercell, without DFT, the vacancy is lowest at Se1. It is 0.08 eV higher at Se2.", "The search found no way from Se1 onto the endless path that is as low as the path itself, whose forms lie about 0.2 eV or more above that one. That difference is part of the barrier, which therefore suits vacancies that have had time to settle among their forms. One that is already on the path moves more easily.", "The barrier isn't corrected for the strain between the defect and its periodic copies, which is often worth 0.1 eV. The potential's correction, from a cell of 320 atoms (21.0 Å), wasn't applied, since its energies shift there against each other by up to 0.15 eV, which for an anion's vacancy may come from a change of its charge in the potential, and not from strain.", "On the potential's vacancy and saddle, r²SCAN+rVV10 found forces of 0.13 eV/Å (rms). Relaxing them in r²SCAN+rVV10 moved atoms by up to 0.15 Å. That took 1 step for the vacancy and 2 steps for the saddle.", "Of 6 candidate hops, the potential has a finished band for 5. With no correction for the cell's size, it has the limiting hop's top at 0.67 eV. The lowest hops that this calculation left to the potential are one from Se1 to Se1, of 4.03 Å along a, with its top at 1.31 eV; one from Se2 to Se2, of 4.03 Å along a, at 1.39 eV; one from Se1 to Se2, of 4.14 Å, at 1.84 eV. Those with no finished band include one from Se1 to Se2, of 5.78 Å, whose roughly relaxed middle lies at 1.44 eV.", "Joining hops into one network in all three directions takes 1.52 eV, by a calculation that rests partly on structures which only the potential relaxed.", "To the potential this lattice is squeezed, with a mean pressure of 1.0 GPa, which can shift its own values.", "In the supercell the potential has 0.67 eV for the saddle that limits its own easiest path, and on the same structures, with no atom moved, a second potential, PET-OMat, has 1.01 eV.", "The remaining notes are on the crystal's structure and ground state.", "The crystal lies 17 meV per atom above another structure of this formula, a measured one (COD 1537807) in space group Pnma, whose strongest bonds, judged by their lengths, form chains.", "In r²SCAN+rVV10, a gap as narrow as this crystal's is often half the real one, or less."]}, "run_times": {"this_property": ["The learned potential PET-MAD, relaxations and nudged elastic bands for a vacancy's hops, then single points of the smaller cell in PET-OMat (79 atoms, at least 5 paths, minima and saddles relaxed again with 319 atoms): 12 min on 16 vCPUs (AMD EPYC).", "The learned potential PET-MAD, finite-difference Hessian to precondition DFT's steps, 3 runs (79 atoms): 49 to 58 s each on 4 vCPUs (AMD EPYC), summing to 2.6 min.", "r²SCAN+rVV10 single point, 14 runs (79 atoms, 4 k-points, charged cell): 16 to 40 s each on 16 vCPUs (AMD EPYC), summing to 6.4 min.", "Together these used 5.2 vCPU-hours."]}}